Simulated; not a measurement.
{"formula": "TlCd2InF8", "space_group": "P2/m", "property": "band gap", "method": {"name": "HSE06, without phonons or spin–orbit coupling, but for the values that name the coupling", "program": "dft", "known_error": "In our tests on 31 oxides and halides of Zn, Cd, Ga, In, Ge, Sn or Sb, HSE06's gap was nearly always narrower than the measured one, by 0.55 eV on average."}, "notes": ["The change that spin–orbit coupling makes to the gap is from HSE06 made self-consistent with it.", "In our tests on five halides of Tl or Pb, HSE06's gap with the coupling was 0.4 to 1.0 eV narrower than the measured one.", "Coordinates of k are in the reciprocal axes of the conventional cell."], "values": {"band_gap_eV": 3.3, "gap_type": "indirect", "valence_top_at": "zone-boundary point k = (0.5, 0.5, 0)", "conduction_bottom_at": "zone-boundary point k = (0, 0.5, 0)", "least_direct_gap_eV": 4.08, "least_direct_gap_at": "zone-boundary point k = (0, 0.5, 0)", "band_gap_with_spin_orbit_eV": 3.28, "least_direct_gap_with_spin_orbit_eV": 4.06}, "structure": {"cell": {"a": 5.123, "b": 7.313, "c": 5.163, "beta": 90}, "sites": [["Tl", "1a", 0, 0, 0], ["Cd", "2l", 0.5, 0.2509, 0.5], ["In", "1b", 0, 0.5, 0], ["F", "2m", 0.4156, 0, 0.7293], ["F", "2n", 0.3209, 0.5, 0.7333], ["F", "4o", 0.1691, 0.3036, 0.2344]], "relaxed_in": "r²SCAN", "starting_structure": "a calculated one from the Alexandria database"}, "ground_state": {"method": "r²SCAN", "program": "dft", "energy_above_hull_meV_per_atom": 85, "band_gap_eV": 2.5, "band_gap_with_spin_orbit_eV": 2.48, "magnetic_order": "none"}, "run_times": {"this_property": ["HSE06 single point with band energies, 2 runs (12 atoms): 10 s (24 k-points, bands at 1 k-point) and 26 s (60 k-points, bands at 7 k-points) on 16 vCPUs (Intel Xeon).", "HSE06+SOC single point with band energies (12 atoms, 24 k-points, bands at 1 k-point): 35 s on 16 vCPUs (AMD EPYC).", "Together these used 19 vCPU-minutes."]}}